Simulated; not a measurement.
{"formula": "VO(AsO4)", "space_group": "P2_1/c", "property": "lattice thermal conductivity", "of": {"temperature_K": 300}, "method": {"name": "the phonons' Boltzmann equation with three-phonon, four-phonon and isotope scattering, and wave-like tunnelling between branches, on forces from r²SCAN+rVV10", "program": "The DFT code, phono3py 4.13 and FourPhonon 1.3, with our own scripts for the force constants", "known_error": "In our test of r²SCAN near 300 K on 44 crystals that are bonded in three dimensions, it lay typically 13% above single crystals' measured values and 50% above polycrystals', and one in ten was off by a factor of 2."}, "notes": ["The conductivity is a mean over directions, for the perfect lattice as it is at 0 K, whether or not that survives to this temperature.", "The force constants were fitted to the forces in 70 randomly displaced supercells, with Born charges found by perturbation theory with r²SCAN.", "The strongest bonds set the cubic forces' share, which says little of a loosely held atom.", "The carriers' medians are weighted by the heat that each mode carries, and that of the free path needn't be the product of the other two. These medians follow whichever modes still carry the heat, so more scattering can raise them.", "The carriers' speed along a direction is only its part that way, and the figures that name no direction are of the mean.", "Branches are counted from the lowest at each wavevector.", "The phonons' mesh has 175 wavevectors, and a listed mode's share of the heat is that of all its equivalent wavevectors together. The modes nearest Γ also stand for the longer waves that the mesh misses, so their shares, and those of the lowest frequencies, depend on the mesh.", "Tunnelling between branches is in the conductivity, and is left out of the shares of the heat and of the medians.", "Wavevectors q are in the reciprocal axes of the conventional cell.", "The remaining notes are on the crystal's structure and ground state.", "In our tests on thirteen oxides of pentavalent V, the gap in r²SCAN was from 13% narrower than the measured one to 30% wider, and more often wider."], "values": {"conductivity_W_per_m_K": 7.1, "conductivity_by_axis_W_per_m_K": {"a": 9.8, "b": 2.6, "c": 9.6}, "principal_conductivities_W_per_m_K": [2.6, 8.7, 9.9], "isotopically_pure_conductivity_W_per_m_K": 7.1, "conductivity_in_100_nm_grains_W_per_m_K": 5.1, "conductivity_by_axis_within_one_100_nm_grain_W_per_m_K": {"a": 7.2, "b": 1.8, "c": 6.7}, "frequency_below_which_heat_is_carried_in_100_nm_grains_cm-1": {"50%": 86, "90%": 301}, "percent_of_heat_by_the_lowest_three_branches_in_100_nm_grains": 47, "lattice_thermal_diffusivity_mm2_per_s": 2.9, "isochoric_heat_capacity_MJ_per_m3_K": 2.46, "heat_carriers": {"median_free_path_nm": 31, "median_speed_km_per_s": 2.8, "median_lifetime_ps": 9.8, "percent_of_heat_capacity_that_carries_half_the_heat": 1.2}, "heat_carriers_along_the_best_direction": {"median_speed_km_per_s": 2.6, "median_lifetime_ps": 8.8, "percent_of_heat_capacity_that_carries_half_the_heat": 0.89}, "heat_carriers_along_the_worst_direction": {"median_speed_km_per_s": 2.0, "median_lifetime_ps": 14, "percent_of_heat_capacity_that_carries_half_the_heat": 0.29}, "frequency_below_which_heat_is_carried_cm-1": {"50%": 70, "90%": 231}, "percent_of_heat_by_frequency_cm-1": {"0 to 50": 24, "50 to 100": 45, "100 to 150": 14, "150 to 200": 4, "200 to 250": 4, "250 to 300": 2, "300 to 350": 3, "over 350": 4}, "percent_of_heat_by_branch": {"1": 18, "2": 27, "3": 15, "4": 5, "5": 4, "6": 3, "7 to 84": 29}, "modes_that_carry_the_most_heat": [{"branch": 2, "at": "q = (1/7, 0, −1/5)", "equivalent_wavevectors": 2, "frequency_cm-1": 32, "speed_km_per_s": 4.3, "lifetime_ps": 51, "percent_of_heat": 3.4}, {"branch": 3, "at": "q = (1/7, 1/5, −1/5)", "equivalent_wavevectors": 4, "frequency_cm-1": 63, "speed_km_per_s": 6.3, "lifetime_ps": 13, "percent_of_heat": 3.3}, {"branch": 2, "at": "q = (0, 0, 1/5)", "equivalent_wavevectors": 2, "frequency_cm-1": 36, "speed_km_per_s": 3.3, "lifetime_ps": 55, "percent_of_heat": 2.7}, {"branch": 3, "at": "q = (1/7, 0, −1/5)", "equivalent_wavevectors": 2, "frequency_cm-1": 57, "speed_km_per_s": 6.8, "lifetime_ps": 15, "percent_of_heat": 2.5}, {"branch": 2, "at": "q = (1/7, 1/5, 0)", "equivalent_wavevectors": 4, "frequency_cm-1": 57, "speed_km_per_s": 4.9, "lifetime_ps": 15, "percent_of_heat": 2.5}, {"branch": 3, "at": "q = (1/7, 0, 0)", "equivalent_wavevectors": 2, "frequency_cm-1": 65, "speed_km_per_s": 6.0, "lifetime_ps": 14, "percent_of_heat": 2.2}, {"branch": 2, "at": "q = (1/7, 0, 0)", "equivalent_wavevectors": 2, "frequency_cm-1": 53, "speed_km_per_s": 5.2, "lifetime_ps": 18, "percent_of_heat": 2.2}, {"branch": 2, "at": "q = (1/7, 1/5, −1/5)", "equivalent_wavevectors": 4, "frequency_cm-1": 39, "speed_km_per_s": 4.0, "lifetime_ps": 21, "percent_of_heat": 2.2}], "heat_capacity_weighted_anharmonic_linewidth_percent_of_frequency": 1.5, "cubic_forces_at_classical_thermal_displacements_percent_of_harmonic": 15, "four_phonon_percent_of_heat_carrying_phonons_scattering": 10, "tunnelling_percent_of_conductivity": 6}, "structure": {"cell": {"a": 6.297, "b": 8.243, "c": 8.913, "beta": 134.8}, "sites": [["V", "4e", 0.1198, 0.1744, 0.1582], ["As", "4e", 0.3821, 0.7487, 0.8435], ["O", "4e", 0.1063, 0.1372, 0.6411], ["O", "4e", 0.1243, 0.6193, 0.6402], ["O", "4e", 0.2274, 0.6307, 0.3975], ["O", "4e", 0.3407, 0.1367, 0.4423], ["O", "4e", 0.4677, 0.1328, 0.2161]], "relaxed_in": "r²SCAN+rVV10", "starting_structure": "a measured one from the Crystallography Open Database"}, "ground_state": {"method": "r²SCAN+rVV10", "program": "dft", "energy_above_hull_meV_per_atom": 0, "magnetic_order": "none"}, "notes_on_the_results": {"notes": ["The direction of the lowest principal value lies along b.", "The conductivity would be 12% higher without four-phonon scattering, and unchanged in the relaxation-time approximation.", "Our own correction for the longest sound waves, which phono3py's mesh samples poorly, gives 14% of the conductivity.", "The grains' walls are taken to scatter every phonon. The conductivity in grains includes 0.42 W/(m K) of tunnelling, which was calculated again with the walls' scattering added to the modes' widths. The values by axis within one grain include tunnelling.", "Tunnelling isn't calculated again for the mean values without four-phonon scattering and with one isotope of each element, but is held at 0.42 W/(m K).", "By the fitted force constants, the lowest optical mode at Γ is 69 cm⁻¹, moving the atoms mostly along a, with 37% of its kinetic energy on As, 35% on O and 29% on V; and the lowest mode of the waves that double the cell, at q = (0, 1/2, 0), is 49 cm⁻¹, moving the atoms mostly along a, with 37% of its kinetic energy on O, 36% on As and 27% on V. A mode can be low because its atoms are heavy, so these shares needn't show which atom is held most loosely.", "A separate calculation of its harmonic spectrum, by frozen waves, found no imaginary mode at its own wavevectors."]}, "run_times": {"this_property": ["Drawing of randomly displaced supercells: 3 s on 4 vCPUs (AMD EPYC).", "r²SCAN+rVV10 single point, 74 runs: from 9 s (84 atoms, 4 k-points) to 41 s (140 atoms, 2×2×2 k-mesh) on 16 vCPUs, summing to 21 min.", "r²SCAN DFPT permittivity and Born charges with their ground state (28 atoms, 54 k-points, further k-points of its own for the field's response): 42 s on 16 vCPUs (AMD EPYC).", "phono3py and FourPhonon, phonon Boltzmann transport with three-phonon scattering and randomly sampled four-phonon processes, after a fit of force constants to given forces (28 atoms, 175 three-phonon q-points): 11 min on 16 vCPUs (AMD EPYC).", "Together these used 8.7 vCPU-hours."]}}